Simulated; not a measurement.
{"formula": "Gd2Co3Zn14", "space_group": "R-3m", "property": "Mössbauer parameters", "of": {"nucleus": "155Gd"}, "method": {"name": "r²SCAN", "program": "dft", "known_error": "In our tests its isomer shifts missed 17 measured ones by 0.02 mm/s on average, of a range of 0.7."}, "notes": ["The parameters are for atoms at rest. Velocities are for the γ ray of 86.5 keV. The coupling is eQVzz, for the ground level's tabulated quadrupole moment Q of +1270 mb (Stone, IAEA, INDC(NDS)-0833, 2021).", "The isomer shift is against a source in SmPd₃, from the density at the nucleus by a straight line that is fitted to the measured shifts of 17 sites. Thirteen of those sites are in closely related silicides, and none is in an oxide. In our tests on three metals, Vzz was 0.4 to 1.6 times the measured one.", "Spin–orbit coupling is left out, which can move the gradients at and beside Gd. In our tests it moved some heavy elements' by next to nothing, and Bi's in Bi₂Se₃ by over half.", "The gradients are those of the magnetic state, whose order, uneven filling of the orbitals or slight distortion can give a site a gradient or an asymmetry that the structure's symmetry forbids.", "The remaining notes are on the crystal's structure and ground state.", "r²SCAN puts the magnetic metals Cr, Fe and Co too low in energy beside many of their compounds, so one that has been made can seem unstable, most of all where that element is among its competing phases.", "A non-collinear magnetic order, of which none was calculated, may be lower.", "r²SCAN can give a metal moments that are too large, or that the real one lacks, and can choose the wrong order."], "caution": "The crystal's structure or ground state is in some doubt; see the notes after the results.", "values": {"sites": {"Gd": {"isomer_shift_mm_per_s": 0.51, "quadrupole_coupling_mm_per_s": -0.5, "Vzz_1e21_V_per_m2": -1.13, "asymmetry": 0.48, "Vzz_axis": "at 18° to its shortest bond (to Zn)"}}}, "structure": {"cell": {"a": 8.746, "c": 12.883}, "sites": [["Gd", "6c", 0, 0, 0.3343], ["Co", "9d", 0.5, 0, 0.5], ["Zn", "6c", 0, 0, 0.1032], ["Zn", "18f", 0.2912, 0, 0], ["Zn", "18h", 0.1646, 0.8354, 0.1817]], "relaxed_in": "r²SCAN", "starting_structure": "a calculated one from the Open Quantum Materials Database"}, "ground_state": {"method": "r²SCAN", "program": "dft", "energy_above_hull_meV_per_atom": 15, "magnetic_order": "antiferromagnetic"}, "notes_on_the_results": {"notes": ["No hyperfine field is given, since in our tests at Eu and Gd its contact part was 3 to 8 times the whole measured field.", "The remaining notes are on the crystal's structure and ground state.", "In its magnetic order, a distortion strains the crystal by up to 0.4% and shifts atoms by up to 0.01 Å, which is averaged out in the structure that is given."]}, "run_times": {"this_property": ["r²SCAN single point with electric field gradients, 2 runs (38 atoms, spin-polarised): 6.0 min (105 k-points) and 8.1 min (180 k-points) on 16 vCPUs (AMD EPYC)."]}}